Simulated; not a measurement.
{"formula": "Zr2Ni6Cu", "space_group": "C2/m", "property": "electric field gradients and quadrupole couplings", "method": {"name": "r²SCAN", "program": "our DFT code", "known_error": "In our tests on 74 crystals, 83 quadrupole couplings of various elements lay typically 10% from the measured ones, and within 25% four times in five, though small ones can be far off."}, "notes": ["The gradients are for atoms at rest. Vzz is the tensor's principal value of largest size. A coupling is the size of eQVzz/h, for the isotope's tabulated quadrupole moment Q (Stone, IAEA, INDC(NDS)-0833, 2021). A site's number counts its element's sites in the structure's order."], "caution": "Some of these results are doubtful; see the notes after them.", "structure": {"cell": {"a": 4.686, "b": 8.147, "c": 6.268, "beta": 105.99}, "sites": [["Zr", "4i", 0.391, 0, 0.7243], ["Ni", "4e", 0.25, 0.25, 0], ["Ni", "8j", 0.1253, 0.1676, 0.3441], ["Cu", "2a", 0, 0, 0]], "relaxed_in": "r²SCAN", "starting_structure": "a calculated one, made by putting other elements into a structure from the Materials Project or the Crystallography Open Database and relaxing it with the learned potential PET-OMat"}, "values": {"sites": {"Zr": {"Vzz_1e21_V_per_m2": 4.3, "asymmetry": 0.12, "isotope": "91Zr", "quadrupole_coupling_size_MHz": 18.3, "highest_NQR_line_MHz": 5.47}, "Ni1": {"Vzz_1e21_V_per_m2": -3.75, "asymmetry": 0.43, "isotope": "61Ni", "quadrupole_coupling_size_MHz": 14.7, "highest_NQR_line_MHz": 7.57}, "Ni2": {"Vzz_1e21_V_per_m2": -1.54, "asymmetry": 0.47, "isotope": "61Ni", "quadrupole_coupling_size_MHz": 6.05, "highest_NQR_line_MHz": 3.13}, "Cu": {"Vzz_1e21_V_per_m2": -4.23, "asymmetry": 0.96, "Vzz_axis": "along b", "isotope": "63Cu", "quadrupole_coupling_size_MHz": 22.5, "highest_NQR_line_MHz": 12.9}}}, "ground_state": {"method": "r²SCAN", "program": "our DFT code", "energy_above_hull_meV_per_atom": 29, "magnetic_order": "none"}, "notes_on_the_results": {"notes": ["By Löwdin's projections, Cu's d orbitals hold 9.67 electrons, and dxy + dx²−y² − (dxz + dyz)/2 − dz² is 0.00, with z along the axis of Vzz. These counts move charge from anions to cations, so they compare only between sites with like neighbours, and to about 0.03 electron. A positive imbalance makes Vzz more positive, but uneven p orbitals, which aren't counted, often outweigh it.", "The gradient at Ni1 and Ni2 is less sure than the known error says. In our repeats of gradients over 0.3 × 10²¹ V/m² that passed our other checks, our DFT code's and VASP's sizes differed by over a quarter at 17 of 48 sites of Ni and 12 of 44 of Ir, against 4% of all others.", "At Zr, Ni1 and Ni2, a coarser mesh of k-points may change the gradient by up to a quarter, or by 0.04 × 10²¹ V/m² where it is small.", "Where the asymmetry is near 1, Vzz's sign and axis say little."]}, "run_times": {"this_property": ["Our DFT code, r²SCAN single point with electric field gradients, 2 runs (9 atoms): 33 s (1,728 k-points) and 57 s (3,300 k-points) on 16 vCPUs (AMD EPYC).", "Our DFT code, r²SCAN single point (9 atoms, 756 k-points): 25 s on 16 vCPUs (AMD EPYC).", "Together these used 31 vCPU-minutes."]}}